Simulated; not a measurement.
{"formula": "Tl3MgIn3Br8", "space_group": "R-3m", "property": "band gap", "method": {"name": "HSE06, without phonons or spin–orbit coupling, but for the values that name the coupling", "program": "dft", "known_error": "In our tests on 150 semiconductors to which it gave 1 to 4 eV, HSE06 missed the measured gap by 0.3 eV on average, and was up to about 1 eV too narrow in ionic ones."}, "notes": ["The change that spin–orbit coupling makes to the gap is from HSE06 made self-consistent with it.", "In our tests on five halides of Tl or Pb, HSE06's gap with the coupling was 0.4 to 1.0 eV narrower than the measured one."], "values": {"band_gap_eV": 2.41, "gap_type": "direct", "valence_top_at": "Γ", "conduction_bottom_at": "Γ", "least_direct_gap_eV": 2.41, "band_gap_with_spin_orbit_eV": 2.27, "least_direct_gap_with_spin_orbit_eV": 2.27}, "structure": {"cell": {"a": 9.197, "c": 22.575}, "sites": [["Tl", "9d", 0.5, 0, 0.5], ["Mg", "3a", 0, 0, 0], ["In", "9e", 0.5, 0, 0], ["Br", "6c", 0, 0, 0.2509], ["Br", "18h", 0.1396, 0.8604, 0.0692]], "relaxed_in": "r²SCAN+rVV10", "starting_structure": "a calculated one from the Alexandria database"}, "ground_state": {"method": "r²SCAN+rVV10", "program": "dft", "energy_above_hull_meV_per_atom": 73, "band_gap_eV": 2.0, "band_gap_with_spin_orbit_eV": 1.87, "magnetic_order": "none"}, "run_times": {"this_property": ["HSE06 single point with band energies (15 atoms, 16 k-points, bands at 1 k-point): 17 s on 16 vCPUs (Intel Xeon).", "HSE06 single point (15 atoms, 2×2×2 k-mesh): 12 s on 16 vCPUs (Intel Xeon).", "HSE06+SOC single point (15 atoms, 2×2×2 k-mesh): 53 s on 16 vCPUs (Intel Xeon).", "Together these used 22 vCPU-minutes."]}}